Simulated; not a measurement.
{"formula": "Ca6SnO8", "space_group": "Fm-3m", "property": "point defect", "of": {"defect": "interstitial Sn"}, "method": {"name": "HSE06 supercell at one k-point, with the atoms held where r²SCAN left them after a search in PBEsol, and corrected for its size", "program": "VASP 6.6.1, with our DFT code for the band gap and the permittivities, and pydefect 0.10.1 for the correction", "known_error": "This sort of defect wasn't checked systematically, but donors' levels deeper than 0.1 eV were 0.3 eV from measured ones on average, and anion vacancies' 0.5 eV."}, "notes": ["VASP then ran HSE06 on seven of the defect's structures and on the perfect cell, with the atoms held. Those are the states that were stable in r²SCAN or might become so, and the hybrid hasn't tested any other charge. The valence-band top is the perfect cell's highest level, moved by r²SCAN's step from its k-point to the true top, and the gap of 4.9 eV is HSE06's by our DFT code. These values leave out spin–orbit coupling, which hardly changes the ground state's gap.", "Each charge's spin was chosen at a k-point that splits degenerate levels, and in PBEsol unless another came close there, so a higher one may be the true one. Only its likeliest places were calculated, so a lower one may have been missed. Only the nearest neighbours are listed, so longer bonds may be left out.", "The remaining notes are on the crystal's structure and ground state.", "The gap in r²SCAN is typically 20 to 30% too narrow, by our tests."], "caution": "Some of these results are doubtful; see the notes after them.", "structure": {"cell": {"a": 9.521}, "sites": [["Ca", "24d", 0, 0.25, 0.25], ["Sn", "4a", 0, 0, 0], ["O", "8c", 0.25, 0.25, 0.25], ["O", "24e", 0.2208, 0, 0]], "relaxed_in": "r²SCAN", "starting_structure": "a calculated one, made by putting other elements into a structure from the Materials Project or the Crystallography Open Database and relaxing it with the learned potential PET-OMat"}, "values": {"host_band_gap_eV": 4.9, "stable_charges": [4, 2, 0, -1], "transition_levels": [{"charges": "+4/+2", "above_valence_band_eV": 2.05, "below_conduction_band_eV": 2.86}, {"charges": "+2/0", "above_valence_band_eV": 4.11, "below_conduction_band_eV": 0.8}, {"charges": "0/-1", "above_valence_band_eV": 4.88, "below_conduction_band_eV": 0.03}]}, "ground_state": {"method": "r²SCAN", "program": "our DFT code", "energy_above_hull_meV_per_atom": 14, "magnetic_order": "none"}, "notes_on_the_results": {"notes": ["Charges from +4 to −2 were calculated, in a supercell of 60 atoms whose images lie 9.5 Å apart. There, at one mean-value k-point, away from Γ, VASP relaxed 29 defect structures with PBEsol, and then, with r²SCAN, the best at each charge that the defect held. A relaxation stops, often at its first step in the second functional, once it is predicted to gain under 4 meV more in the first or 8 meV in the second, and that gain is counted. One that runs out of steps may have up to 50 meV left. The size correction (after Kumagai and Oba) uses a static permittivity of 11.1.", "As the Fermi level rises through the gap, the defect's charge goes from +4 to +2, then 0, then −1. (+4/+2) lies 2.05 eV above the valence-band top and 2.86 eV below the conduction-band bottom. It takes more than one electron at once (negative U), and there the charge +3 lies 0.27 eV higher. (+2/0) lies 4.11 eV above the valence-band top and 0.80 eV below the conduction-band bottom. It takes more than one electron at once (negative U), and there the charge +1 lies 0.21 eV higher. (0/−1) lies 4.88 eV above the valence-band top and 0.03 eV below the conduction-band bottom.", "Counting from the valence-band top, the study from r²SCAN's energies, in the same gap, has (+4/+2) at 2.04 eV; (+2/0) at 4.06 eV; (0/−1) at 4.81 eV.", "At a charge of +2, it has 6 O at 2.34 to 2.72 Å. At a charge of 0, it has 1 O at 1.96 Å, and one O atom has moved 0.8 Å towards it. At a charge of +4, it has 6 O at 2.15 to 2.20 Å. At a charge of −1, with one unpaired electron and 49% of the atoms' spin on one Sn, it has 1 O at 2.00 Å, and one O atom has moved 0.9 Å towards it.", "The level (0/−1) lies so near the conduction-band bottom that the charge −1 may not be stable. HSE06 often makes so wide a gap too narrow, by a few tenths of an eV or, in the widest, by over 2 eV, so levels may lie further from one edge or both than is given, and one just inside the true gap may be missed."]}, "run_times": {"this_property": ["Our DFT code, r²SCAN single point (15 atoms, 4×4×4 k-mesh): 5 s on 4 vCPUs (Intel Xeon).", "Our DFT code, HSE06 single point with band energies (15 atoms, 3×3×3 k-mesh, bands at 1 k-point): 18 s on 16 vCPUs (AMD EPYC).", "Our DFT code, r²SCAN single point with band energies (15 atoms, 5×5×5 k-mesh, bands at 4 k-points): 10 s on 4 vCPUs (AMD EPYC).", "Our DFT code, r²SCAN DFPT Γ-point phonons, permittivity and Born charges with their ground state (15 atoms, 4×4×4 k-mesh, further k-points of its own for the field's response): 35 s on 16 vCPUs (Intel Xeon).", "pydefect, finite-size charge corrections, 36 runs: 2 to 4 s each on 4 vCPUs (AMD EPYC), summing to 98 s.", "Its runs, timed or not, include those on the perfect crystal, and the semilocal search for the defect's structures."]}}